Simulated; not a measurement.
{"material": "amorphous TiZnO₃ on GaN", "family": "amorphous insulators on GaN and silicon carbide", "design": {"channel": "GaN", "host": "Ti", "guest": "Zn", "share": 0.5, "nitrogen": 0}, "what": "one cell of amorphous TiZnO₃", "formula": "Ti23Zn23O69", "method": "Quenched from the melt with the learned potential PET-MAD, which also gave the vibrations, and relaxed with its cell in r²SCAN (our DFT code). The gap with vibrations is from one snapshot, so its difference from the gap at rest is noisy. A gap is at Γ. It passes over one filled level for every 20 anions, and up to as many empty ones that are spread over fewer than ten atoms. The optical permittivity is from r²SCAN in VASP.", "check_against_measurements": {"summary": "Barriers for holes were compared with 18 photoemission values from three groups, mostly of simple oxides on GaN. A change of insulator within one group's values was 0.63 eV off, against 1.03 eV for predicting no change, but among the metal oxides alone it was hardly better than predicting no change. Barriers for electrons failed the same check (1.6 eV off, no better than no change), and oxynitrides, the interface's own dipole and the other properties are unchecked.", "properties": {"barrier for holes": {"bar": "missed, with an error in a change of 0.63 eV, where 0.5 was allowed and predicting no change gives 1.03", "least_change_taken_as_resolved": "0.65 eV"}}, "failed": {"barrier for electrons": "an error in a change of 1.63 eV, against a bar of 0.50 and 1.60 for predicting no change"}}, "known_limit": "Against 12 measured cases on GaN and SiC, ten of this method's conduction edges were within about 0.8 eV, as often high as low. MgO's was about 3 eV too low, and that of an oxide of Al and Ti 1.5 eV too high. So a change in the barrier for electrons between insulators was no better than predicting none.", "caveats": ["By our own rule, a cell is partly crystallised if its cations' strongest Bragg peak is over half a perfect crystal's. Glassy ones have 0.15 to 0.4 of it, and some lie between.", "The hybrid's gaps of these glasses can miss those of real films by about 2 eV either way. Silica's is 9.9 eV against a measured 8.9 (Afanas'ev and Stesmans, 2000), and MgO's barriers on GaN are 2.3 eV for holes and 0.1 for electrons, against a measured 1.2 and 2.8 (Supardan and colleagues, 2019)."], "quench_ps": 15.0, "partly_crystallised": false, "density_g_cm3": 4.063, "optical_permittivity_zz": 4.199, "gap_ev": {"r2scan": 3.177, "hse06": 4.481, "dielectric_dependent_pbe0": 5.134, "dielectric_dependent_pbe0_with_vibrations": 4.88}, "cations": {"Ti": {"anions_around": 5.174, "median_bond_angstrom": 1.898}, "Zn": {"anions_around": 4.217, "median_bond_angstrom": 1.985}}, "largest_force_left_ev_angstrom": 0.019, "structure_from_learned_potential": {"lattice_angstrom": [[11.5, 0.0, 0.0], [0.0, 11.5, 0.0], [0.0, 0.0, 11.5]], "sites_fractional": [["O", 0.0631, 0.2014, 0.6588], ["Ti", 0.1815, 0.7455, 0.6672], ["O", 0.5689, 0.8377, 0.797], ["O", 0.7856, 0.1261, 0.684], ["Ti", 0.7812, 0.4831, 0.6707], ["O", 0.7287, 0.6596, 0.7268], ["Zn", 0.119, 0.2745, 0.516], ["Zn", 0.8728, 0.7351, 0.6543], ["Zn", 0.6777, 0.8984, 0.9318], ["O", 0.823, 0.9771, 0.9043], ["O", 0.9422, 0.248, 0.4666], ["Ti", 0.826, 0.0264, 0.2272], ["O", 0.4027, 0.7353, 0.336], ["Zn", 0.9159, 0.3212, 0.3213], ["O", 0.8918, 0.903, 0.1471], ["Zn", 0.5285, 0.4664, 0.5973], ["Ti", 0.0163, 0.5206, 0.109], ["Zn", 0.2043, 0.343, 0.1982], ["O", 0.7713, 0.3569, 0.239], ["Zn", 0.6555, 0.4246, 0.3526], ["O", 0.4289, 0.058, 0.6951], ["O", 0.9614, 0.2199, 0.8853], ["O", 0.5713, 0.5217, 0.2427], ["O", 0.932, 0.3956, 0.0286], ["O", 0.0979, 0.1065, 0.0406], ["Zn", 0.5116, 0.161, 0.985], ["O", 0.114, 0.8821, 0.041], ["O", 0.4632, 0.6534, 0.114], ["Zn", 0.2513, 0.8071, 0.3886], ["O", 0.5991, 0.6886, 0.4249], ["O", 0.3095, 0.9524, 0.9473], ["Zn", 0.4292, 0.2542, 0.1856], ["O", 0.2863, 0.4718, 0.8797], ["O", 0.7706, 0.9451, 0.3544], ["O", 0.0315, 0.7829, 0.6125], ["O", 0.0424, 0.4505, 0.8152], ["O", 0.7284, 0.2687, 0.934], ["Ti", 0.7283, 0.2541, 0.1289], ["Zn", 0.0637, 0.8882, 0.1961], ["O", 0.6918, 0.1326, 0.2417], ["O", 0.8969, 0.5707, 0.6092], ["Ti", 0.9118, 0.2019, 0.6158], ["Ti", 0.2926, 0.327, 0.9483], ["O", 0.1811, 0.42, 0.4744], ["Ti", 0.0067, 0.2378, 0.0636], ["Ti", 0.3082, 0.0874, 0.353], ["Zn", 0.8085, 0.7473, 0.1289], ["O", 0.1306, 0.6772, 0.3848], ["O", 0.5738, 0.2822, 0.1016], ["O", 0.2541, 0.2269, 0.8301], ["O", 0.4996, 0.8444, 0.5648], ["Ti", 0.1097, 0.5239, 0.3717], ["O", 0.0796, 0.8999, 0.3627], ["O", 0.0786, 0.9831, 0.8324], ["Zn", 0.3921, 0.3276, 0.4424], ["Ti", 0.0282, 0.0461, 0.4222], ["O", 0.6663, 0.7747, 0.2381], ["O", 0.1645, 0.1309, 0.4336], ["O", 0.4136, 0.5242, 0.4739], ["O", 0.7392, 0.8323, 0.5747], ["Ti", 0.155, 0.5556, 0.8511], ["Ti", 0.7216, 0.7976, 0.3994], ["O", 0.4781, 0.2897, 0.872], ["Ti", 0.6184, 0.37, 0.8704], ["Ti", 0.9164, 0.3753, 0.8625], ["O", 0.2024, 0.5839, 0.6903], ["O", 0.265, 0.8609, 0.7389], ["O", 0.374, 0.4051, 0.0958], ["O", 0.0989, 0.5858, 0.0001], ["Zn", 0.0049, 0.7708, 0.4471], ["O", 0.8667, 0.3455, 0.6919], ["Zn", 0.391, 0.2229, 0.7252], ["O", 0.8541, 0.7166, 0.397], ["Zn", 0.8384, 0.5565, 0.4491], ["Ti", 0.2443, 0.0448, 0.0642], ["O", 0.5067, 0.6367, 0.6459], ["Zn", 0.7967, 0.1292, 0.8556], ["O", 0.3262, 0.9534, 0.4418], ["O", 0.3076, 0.2668, 0.3038], ["O", 0.7921, 0.4816, 0.8449], ["Ti", 0.5343, 0.6854, 0.2586], ["O", 0.6052, 0.0428, 0.4938], ["Ti", 0.4371, 0.6824, 0.499], ["Ti", 0.1773, 0.874, 0.8792], ["O", 0.1576, 0.3274, 0.028], ["Ti", 0.6061, 0.761, 0.6718], ["O", 0.9525, 0.0863, 0.2916], ["Ti", 0.5693, 0.1372, 0.364], ["O", 0.7219, 0.7509, 0.9914], ["O", 0.5549, 0.2939, 0.3764], ["O", 0.2441, 0.0115, 0.2183], ["O", 0.2892, 0.732, 0.5425], ["Zn", 0.2851, 0.4782, 0.6009], ["O", 0.4595, 0.0904, 0.2634], ["O", 0.1443, 0.4998, 0.22], ["Zn", 0.712, 0.6233, 0.8979], ["O", 0.8593, 0.1572, 0.0997], ["O", 0.6259, 0.4082, 0.7185], ["O", 0.4164, 0.144, 0.4691], ["O", 0.5896, 0.5008, 0.9618], ["Zn", 0.9666, 0.9597, 0.9752], ["O", 0.9191, 0.6267, 0.153], ["O", 0.3913, 0.3475, 0.613], ["Ti", 0.4519, 0.998, 0.5518], ["O", 0.0356, 0.2868, 0.2102], ["O", 0.9594, 0.4818, 0.3678], ["Ti", 0.4973, 0.5038, 0.0959], ["O", 0.93, 0.0303, 0.5397], ["O", 0.7053, 0.4695, 0.5109], ["O", 0.3433, 0.1721, 0.0502], ["Zn", 0.1072, 0.1478, 0.8117], ["O", 0.1264, 0.7245, 0.8308], ["Zn", 0.4449, 0.9556, 0.8358], ["Zn", 0.7562, 0.0014, 0.575], ["O", 0.5631, 0.0192, 0.9395]]}, "structure_after_r2scan": {"lattice_angstrom": [[11.259, -0.155, 0.153], [-0.155, 11.45, -0.014], [0.153, -0.014, 11.761]], "sites_fractional": [["O", 0.0581, 0.1988, 0.6618], ["Ti", 0.1866, 0.7412, 0.6779], ["O", 0.5606, 0.8335, 0.7974], ["O", 0.7652, 0.123, 0.6719], ["Ti", 0.7843, 0.4779, 0.6757], ["O", 0.7324, 0.6743, 0.7345], ["Zn", 0.1147, 0.2725, 0.5203], ["Zn", 0.8783, 0.7369, 0.6623], ["Zn", 0.6739, 0.8883, 0.9229], ["O", 0.8167, 0.9784, 0.8898], ["O", 0.9358, 0.2529, 0.475], ["Ti", 0.8314, 0.0291, 0.2319], ["O", 0.4098, 0.7399, 0.3422], ["Zn", 0.9209, 0.3168, 0.3278], ["O", 0.9007, 0.9125, 0.1394], ["Zn", 0.534, 0.4631, 0.5876], ["Ti", 0.0074, 0.5056, 0.1226], ["Zn", 0.2125, 0.3524, 0.1891], ["O", 0.7729, 0.3595, 0.2543], ["Zn", 0.6526, 0.4367, 0.3539], ["O", 0.4277, 0.061, 0.6845], ["O", 0.9763, 0.2187, 0.896], ["O", 0.5775, 0.5292, 0.2366], ["O", 0.9156, 0.3909, 0.0252], ["O", 0.0857, 0.0944, 0.0573], ["Zn", 0.5066, 0.1533, 0.9825], ["O", 0.1481, 0.8738, 0.0528], ["O", 0.4638, 0.6633, 0.1194], ["Zn", 0.2566, 0.8041, 0.3944], ["O", 0.6055, 0.683, 0.419], ["O", 0.3167, 0.9621, 0.9413], ["Zn", 0.4326, 0.2541, 0.183], ["O", 0.2868, 0.4668, 0.8847], ["O", 0.7951, 0.9448, 0.3612], ["O", 0.0386, 0.7831, 0.6181], ["O", 0.036, 0.4464, 0.8207], ["O", 0.735, 0.2715, 0.8942], ["Ti", 0.7324, 0.2507, 0.1511], ["Zn", 0.0683, 0.8897, 0.194], ["O", 0.6962, 0.1306, 0.2587], ["O", 0.8974, 0.5717, 0.6095], ["Ti", 0.9039, 0.197, 0.6175], ["Ti", 0.3029, 0.3212, 0.9402], ["O", 0.1895, 0.4151, 0.4734], ["Ti", 0.0113, 0.2412, 0.0564], ["Ti", 0.3016, 0.0894, 0.3504], ["Zn", 0.8147, 0.7496, 0.1273], ["O", 0.1368, 0.6794, 0.3876], ["O", 0.5857, 0.2641, 0.0948], ["O", 0.2562, 0.2232, 0.8264], ["O", 0.5002, 0.8448, 0.565], ["Ti", 0.1215, 0.5237, 0.3716], ["O", 0.0648, 0.9009, 0.3584], ["O", 0.0798, 0.9786, 0.8521], ["Zn", 0.377, 0.3397, 0.4348], ["Ti", 0.0178, 0.0433, 0.4178], ["O", 0.6755, 0.7857, 0.2414], ["O", 0.1562, 0.1291, 0.4346], ["O", 0.4116, 0.5249, 0.4702], ["O", 0.7394, 0.8292, 0.5684], ["Ti", 0.1502, 0.5496, 0.8603], ["Ti", 0.7317, 0.7944, 0.401], ["O", 0.4762, 0.2902, 0.8741], ["Ti", 0.6198, 0.3755, 0.8667], ["Ti", 0.9037, 0.3627, 0.8677], ["O", 0.2078, 0.5805, 0.7014], ["O", 0.2734, 0.8551, 0.7501], ["O", 0.3801, 0.4034, 0.099], ["O", 0.0959, 0.5648, 0.0098], ["Zn", 0.0116, 0.7697, 0.4566], ["O", 0.8638, 0.3415, 0.6943], ["Zn", 0.3928, 0.2243, 0.7166], ["O", 0.8621, 0.7113, 0.3972], ["Zn", 0.8426, 0.553, 0.4538], ["Ti", 0.2398, 0.0363, 0.0665], ["O", 0.5126, 0.6337, 0.6377], ["Zn", 0.7333, 0.1083, 0.8358], ["O", 0.3207, 0.9535, 0.4404], ["O", 0.3004, 0.2642, 0.2983], ["O", 0.792, 0.4869, 0.8403], ["Ti", 0.5403, 0.6925, 0.258], ["O", 0.6014, 0.0416, 0.4818], ["Ti", 0.4408, 0.6821, 0.4979], ["Ti", 0.1796, 0.8683, 0.8918], ["O", 0.1636, 0.3148, 0.028], ["Ti", 0.6071, 0.7617, 0.6721], ["O", 0.9536, 0.1085, 0.2913], ["Ti", 0.5582, 0.1467, 0.3671], ["O", 0.7186, 0.7507, 0.9986], ["O", 0.5425, 0.3052, 0.3648], ["O", 0.2408, 0.0121, 0.2209], ["O", 0.2904, 0.7288, 0.549], ["Zn", 0.2846, 0.4781, 0.6047], ["O", 0.4576, 0.0925, 0.2625], ["O", 0.155, 0.5074, 0.2224], ["Zn", 0.7192, 0.6274, 0.8995], ["O", 0.8528, 0.1551, 0.1], ["O", 0.6211, 0.4164, 0.7186], ["O", 0.4107, 0.1468, 0.4657], ["O", 0.594, 0.5026, 0.9672], ["Zn", 0.9504, 0.9928, 0.9769], ["O", 0.911, 0.6178, 0.1568], ["O", 0.3923, 0.3482, 0.6078], ["Ti", 0.4477, 0.9959, 0.5449], ["O", 0.0228, 0.324, 0.1947], ["O", 0.9685, 0.4809, 0.3735], ["Ti", 0.4994, 0.5145, 0.0973], ["O", 0.9283, 0.0309, 0.5437], ["O", 0.7032, 0.4654, 0.5121], ["O", 0.3451, 0.168, 0.0505], ["Zn", 0.1065, 0.1408, 0.8057], ["O", 0.122, 0.7186, 0.841], ["Zn", 0.4402, 0.956, 0.819], ["Zn", 0.7503, 0.9997, 0.5591], ["O", 0.5786, 0.0354, 0.9029]]}, "run_times": ["r²SCAN and HSE06 on the channel's crystal in our DFT code (4 atoms): 11 s on 16 vCPUs (Intel Xeon).", "melt, quench and vibrations of the glass with PET-MAD, 6 runs (115 atoms): 2,276 to 3,147 s each on 4 vCPUs (AMD EPYC).", "r²SCAN relaxation of the glass in our DFT code, 6 runs (115 atoms): 285 to 706 s each on 16 vCPUs (AMD EPYC, Intel Xeon).", "levels of the glass in our DFT code, once with HSE06 and twice with dielectric-dependent PBE0, 6 runs (115 atoms): 351 to 687 s each on 16 vCPUs (AMD EPYC, Intel Xeon).", "melt and quench of the insulator on the channel with PET-MAD, 10 runs (297 atoms): 748 to 1,887 s each on 16 vCPUs (AMD EPYC, Intel Xeon).", "r²SCAN relaxation of the stack in our DFT code, 10 runs (387 atoms): 408 to 1,286 s each on 16 vCPUs (Intel Xeon)."]}